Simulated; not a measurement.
{"material": "amorphous Al₀.₉Hf₀.₁O₁.₅₅ on monolayer MoS₂", "family": "amorphous insulators on monolayer channels", "design": {"channel": "MoS2", "host": "Al", "guest": "Hf", "share": 0.1, "nitrogen": 0}, "what": "one periodic stack of amorphous Al₀.₉Hf₀.₁O₁.₅₅ and monolayer MoS₂, with two interfaces", "formula": "Al46Hf5Mo12H8O83S24", "method": "A stack is periodic, with one perfect trigonal prismatic sheet of 12 formula units between the two faces of a film of the insulator. The film was melted and quenched alone by the learned potential PET-MAD, with every mass set to 25 u, and four hydrogens on each face, which extra anions balance (two H₂O in an oxide). Restraints kept it within 21 Å, the anions apart, and each hydrogen on an anion near its face. That potential, with D3's dispersion, laid the sheet on the film and set the stack's height. Then r²SCAN+rVV10 relaxed its atoms for up to about eight steps at Γ, and r²SCAN at one other k-point lined up the sheet and the film's middle by the potentials at their atoms. The insulator's edges are medians over 6 cells of the glass alone, which PET-MAD quenched and r²SCAN relaxed. They are from PBE0 with 1/ε∞ of exact exchange, in one snapshot of PET-MAD's zero-point and 300 K vibrations. The sheet is cut from the 2H crystal, as r²SCAN+rVV10 relaxes that. Its edges are the free sheet's in HSE06, each moved as spin–orbit coupling moves r²SCAN's. The code is our DFT code, but for the crystal, the spin–orbit shifts and the glass's ε∞, which are VASP's.", "check_against_measurements": {"summary": "This method failed its check, against 20 barriers for holes by photoemission on MoS₂ and WS₂ of one or more layers. A change of insulator was 1.31 eV off (root mean square), where 0.5 was allowed and predicting no change gives 1.28. The values were 1.0 eV off, and the worst, one each of TiO₂ and ZnO, 2.5 eV. Three changes of channel on silica were 0.95 eV off, against 0.57. Six conduction edges by internal photoemission were from 0.4 eV too low to 1.4 eV too high. These figures are from before hydrogen was tethered to the anions in the melt. The channel's gap, which the barrier for electrons subtracts, is unchecked, as are the density, the permittivity and the bonds.", "properties": {}}, "caveats": ["The barriers rest on the dipoles of the film's faces, which the potential and the assumed amount of hydrogen set, and the standard errors leave that out. The potential feels no long-range field, and nothing keeps a film unpolarised. So a stack's barriers are for the film's middle, between faces whose own can differ by 2 eV. An insulator that is grown on a sheet may meet it quite differently, and its screening of the sheet's gap isn't included.", "A stack has a gap if r²SCAN gives it over 0.3 eV at its one k-point. The others are averaged in, and the mean is unsound if they are the majority.", "By our own rule, a cell is partly crystallised if its cations' strongest Bragg peak is over half a perfect crystal's. Glassy ones have 0.15 to 0.4 of it, and some lie between.", "The hybrid's gaps of these glasses can miss those of real films by about 2 eV either way. Silica's is 9.9 eV against a measured 8.9 (Afanas'ev and Stesmans, 2000).", "The quick quench leaves defects in some films, such as molecules of water, or silicon with under four anions."], "against_photoemission": "This very pair wasn't compared. In the check's Al₂O₃ on monolayer MoS₂, the insulator's conduction edge over the channel's valence edge is 0.31 eV above one group's measured value, and the barrier for holes is 0.61 eV below one group's measured value. In the check's Al₂O₃ on multilayer MoS₂, the barrier for holes is within 0.1 eV of the median of 2 series of measurements (whose values span 0.0 eV). This design may miss by another amount.", "this_stack": {"electron_barrier_ev": 2.203, "hole_barrier_ev": 2.815, "r2scan_gap_at_one_k_point_ev": 2.071}, "mean_of_all_stacks": {"electron_barrier_ev": 2.239, "hole_barrier_ev": 2.779, "percent_with_a_gap": 100.0}, "partly_crystallised": false, "strongest_bragg_peak_of_the_cations": 0.199, "closest_pair_across_without_hydrogen": {"atoms": "S–O", "angstrom": 2.87}, "hydrogens_on_no_anion": 0, "oxygens_with_two_or_more_hydrogens": 1, "quench_ps": 14.7, "structure_from_learned_potential": {"lattice_angstrom": [[11.0, 0.0, 0.0], [-5.5, 9.526, 0.0], [0.0, 0.0, 22.837]], "sites_fractional": [["Mo", 0.1468, 0.638, 0.0609], ["S", 0.8138, 0.305, 0.9935], ["S", 0.8139, 0.3066, 0.1298], ["Mo", 0.3145, 0.9729, 0.0615], ["S", 0.9802, 0.6392, 0.9928], ["S", 0.9808, 0.6391, 0.1286], ["Mo", 0.1473, 0.1411, 0.0615], ["S", 0.8132, 0.8065, 0.9937], ["S", 0.8148, 0.8068, 0.1294], ["Mo", 0.3126, 0.4715, 0.0621], ["S", 0.9794, 0.1395, 0.9939], ["S", 0.9808, 0.1406, 0.1302], ["Mo", 0.4803, 0.8057, 0.0621], ["S", 0.1471, 0.471, 0.9935], ["S", 0.147, 0.4729, 0.1297], ["Mo", 0.4794, 0.305, 0.061], ["S", 0.1478, 0.9738, 0.9934], ["S", 0.148, 0.9749, 0.1288], ["Mo", 0.6465, 0.6389, 0.062], ["S", 0.3133, 0.3064, 0.9931], ["S", 0.3142, 0.3069, 0.1297], ["Mo", 0.8135, 0.9739, 0.062], ["S", 0.4784, 0.6368, 0.9956], ["S", 0.4799, 0.639, 0.1304], ["Mo", 0.6473, 0.1397, 0.0619], ["S", 0.3148, 0.8058, 0.9933], ["S", 0.3117, 0.8041, 0.1295], ["Mo", 0.8139, 0.4719, 0.061], ["S", 0.481, 0.1389, 0.9931], ["S", 0.4805, 0.1399, 0.1296], ["Mo", 0.9809, 0.806, 0.061], ["S", 0.6469, 0.4731, 0.9933], ["S", 0.6457, 0.4707, 0.1289], ["Mo", 0.9803, 0.3059, 0.0619], ["S", 0.6471, 0.9736, 0.9942], ["S", 0.6466, 0.9734, 0.1301], ["O", 0.4877, 0.8822, 0.7843], ["O", 0.096, 0.8234, 0.2465], ["Al", 0.9767, 0.0511, 0.7996], ["Al", 0.3879, 0.9521, 0.7615], ["O", 0.4156, 0.9428, 0.6771], ["O", 0.5327, 0.7541, 0.639], ["O", 0.8187, 0.159, 0.4073], ["O", 0.0313, 0.9482, 0.5472], ["O", 0.3267, 0.9934, 0.5586], ["Al", 0.0012, 0.2405, 0.4258], ["O", 0.2168, 0.4406, 0.8182], ["O", 0.5654, 0.643, 0.5303], ["O", 0.2981, 0.1837, 0.254], ["Hf", 0.6015, 0.8049, 0.8056], ["Al", 0.9765, 0.4106, 0.3253], ["O", 0.7769, 0.9913, 0.791], ["O", 0.7855, 0.8304, 0.4652], ["Al", 0.4606, 0.9815, 0.5173], ["O", 0.7005, 0.1667, 0.7107], ["O", 0.055, 0.7252, 0.5647], ["O", 0.5859, 0.6246, 0.3792], ["O", 0.1958, 0.8354, 0.7622], ["O", 0.7784, 0.4342, 0.6027], ["O", 0.8757, 0.9645, 0.3542], ["O", 0.4978, 0.2026, 0.6356], ["Al", 0.4642, 0.8604, 0.4097], ["O", 0.942, 0.6917, 0.6784], ["O", 0.0678, 0.5161, 0.2659], ["O", 0.3265, 0.8963, 0.4548], ["Al", 0.0495, 0.1106, 0.6695], ["O", 0.4546, 0.8437, 0.5604], ["Al", 0.3956, 0.3053, 0.3072], ["Al", 0.5914, 0.2343, 0.7054], ["O", 0.4032, 0.2111, 0.3693], ["O", 0.0272, 0.8544, 0.4291], ["O", 0.9459, 0.93, 0.659], ["O", 0.7614, 0.9442, 0.5635], ["Hf", 0.2036, 0.7145, 0.28], ["Hf", 0.9789, 0.519, 0.5446], ["O", 0.4382, 0.9707, 0.3589], ["O", 0.1607, 0.0727, 0.7941], ["Al", 0.936, 0.0427, 0.5476], ["O", 0.6706, 0.4198, 0.7137], ["Al", 0.5151, 0.032, 0.2872], ["O", 0.635, 0.7086, 0.2639], ["Al", 0.3117, 0.194, 0.7548], ["Al", 0.3298, 0.0309, 0.3939], ["Al", 0.8631, 0.7141, 0.8326], ["O", 0.1313, 0.4781, 0.5057], ["O", 0.3273, 0.3906, 0.3511], ["O", 0.9949, 0.1989, 0.5012], ["Al", 0.4049, 0.8058, 0.6358], ["O", 0.8265, 0.364, 0.4938], ["Al", 0.5617, 0.7997, 0.2915], ["O", 0.0232, 0.486, 0.8633], ["Al", 0.7762, 0.0526, 0.3397], ["Al", 0.8794, 0.8008, 0.7111], ["Al", 0.0404, 0.9904, 0.3804], ["Al", 0.7578, 0.5532, 0.6521], ["O", 0.2835, 0.3742, 0.5709], ["O", 0.5609, 0.3789, 0.5278], ["O", 0.0435, 0.4247, 0.6073], ["Al", 0.1587, 0.9174, 0.8235], ["Al", 0.639, 0.4713, 0.7882], ["O", 0.3747, 0.4123, 0.4594], ["Al", 0.5451, 0.6295, 0.6796], ["Al", 0.3328, 0.4739, 0.7653], ["O", 0.6762, 0.6415, 0.8239], ["O", 0.1294, 0.68, 0.3615], ["O", 0.339, 0.9867, 0.8419], ["Al", 0.4486, 0.4569, 0.532], ["Al", 0.6158, 0.2883, 0.5786], ["O", 0.7856, 0.5823, 0.4659], ["O", 0.1642, 0.9032, 0.6524], ["Hf", 0.1545, 0.8878, 0.5004], ["Al", 0.2295, 0.0058, 0.2653], ["O", 0.5836, 0.4233, 0.3081], ["Al", 0.0486, 0.3338, 0.8414], ["O", 0.6068, 0.1579, 0.5315], ["O", 0.3535, 0.6604, 0.4189], ["O", 0.0073, 0.1657, 0.8572], ["O", 0.9027, 0.2259, 0.3023], ["O", 0.5643, 0.7871, 0.8887], ["Al", 0.1041, 0.3339, 0.5554], ["O", 0.2399, 0.1906, 0.6801], ["Al", 0.4109, 0.535, 0.3989], ["O", 0.8051, 0.6201, 0.2441], ["Al", 0.1333, 0.5041, 0.6726], ["Hf", 0.9444, 0.6536, 0.397], ["O", 0.1057, 0.1691, 0.4016], ["Al", 0.948, 0.4846, 0.7909], ["O", 0.42, 0.3758, 0.7662], ["Al", 0.2929, 0.2503, 0.417], ["O", 0.0527, 0.5518, 0.7276], ["O", 0.626, 0.2072, 0.2919], ["Al", 0.1663, 0.5734, 0.435], ["O", 0.6487, 0.9842, 0.2769], ["O", 0.7116, 0.669, 0.6982], ["Al", 0.6718, 0.6074, 0.31], ["Al", 0.7368, 0.8006, 0.3928], ["O", 0.8423, 0.5584, 0.8008], ["O", 0.5809, 0.9834, 0.4622], ["Al", 0.7033, 0.1717, 0.4614], ["O", 0.3506, 0.9474, 0.2523], ["Al", 0.7501, 0.6961, 0.5137], ["O", 0.4985, 0.4779, 0.6377], ["O", 0.0639, 0.644, 0.4667], ["O", 0.3819, 0.7218, 0.2893], ["O", 0.8277, 0.712, 0.3521], ["O", 0.0678, 0.4119, 0.3925], ["Al", 0.32, 0.3591, 0.6454], ["Al", 0.6579, 0.328, 0.3438], ["Al", 0.5957, 0.8064, 0.5643], ["O", 0.8055, 0.6894, 0.5867], ["O", 0.1781, 0.982, 0.3416], ["O", 0.9813, 0.1471, 0.7312], ["Al", 0.3401, 0.027, 0.6348], ["O", 0.2472, 0.4397, 0.6918], ["O", 0.9044, 0.3071, 0.7926], ["O", 0.0228, 0.8041, 0.8688], ["O", 0.0335, 0.1769, 0.6035], ["Al", 0.8194, 0.1497, 0.7519], ["Al", 0.1257, 0.7433, 0.6956], ["O", 0.4271, 0.13, 0.7436], ["O", 0.2619, 0.089, 0.4554], ["O", 0.9157, 0.8609, 0.7818], ["O", 0.4754, 0.6388, 0.748], ["Al", 0.993, 0.8238, 0.6085], ["O", 0.5881, 0.3254, 0.8341], ["O", 0.634, 0.2715, 0.4194], ["O", 0.2312, 0.6835, 0.6533], ["O", 0.8468, 0.4556, 0.3508], ["Al", 0.6887, 0.4014, 0.4736], ["O", 0.6164, 0.8664, 0.3694], ["H", 0.7917, 0.5348, 0.2259], ["H", 0.9015, 0.2186, 0.2601], ["H", 0.7715, 0.6634, 0.2158], ["H", 0.9945, 0.776, 0.2479], ["H", 0.6573, 0.3311, 0.8613], ["H", 0.0974, 0.5688, 0.8815], ["H", 0.5869, 0.7224, 0.9073], ["H", 0.4005, 0.0775, 0.8589]]}, "structure_after_r2scan": {"lattice_angstrom": [[11.0, 0.0, 0.0], [-5.5, 9.526, 0.0], [0.0, 0.0, 22.837]], "sites_fractional": [["Mo", 0.1252, 0.6162, 0.0597], ["S", 0.7909, 0.283, 0.9921], ["S", 0.7925, 0.2847, 0.1295], ["Mo", 0.2922, 0.9505, 0.0608], ["S", 0.9581, 0.617, 0.9915], ["S", 0.9603, 0.6174, 0.1278], ["Mo", 0.1253, 0.1184, 0.0603], ["S", 0.7919, 0.7844, 0.9921], ["S", 0.7932, 0.7842, 0.1285], ["Mo", 0.2915, 0.4493, 0.0606], ["S", 0.9568, 0.116, 0.9925], ["S", 0.9586, 0.1178, 0.1294], ["Mo", 0.4584, 0.7835, 0.0612], ["S", 0.1251, 0.4482, 0.9919], ["S", 0.1251, 0.4499, 0.1286], ["Mo", 0.4576, 0.2835, 0.0603], ["S", 0.1269, 0.9523, 0.9921], ["S", 0.1261, 0.9532, 0.1282], ["Mo", 0.6251, 0.6168, 0.0609], ["S", 0.2916, 0.2836, 0.9914], ["S", 0.2916, 0.2843, 0.1288], ["Mo", 0.7912, 0.9509, 0.0612], ["S", 0.4573, 0.6157, 0.9936], ["S", 0.458, 0.616, 0.1296], ["Mo", 0.6251, 0.1175, 0.0615], ["S", 0.2931, 0.7842, 0.992], ["S", 0.2897, 0.7813, 0.1292], ["Mo", 0.792, 0.4504, 0.0603], ["S", 0.4588, 0.117, 0.9924], ["S", 0.4581, 0.118, 0.1292], ["Mo", 0.9598, 0.7845, 0.06], ["S", 0.625, 0.4506, 0.9921], ["S", 0.6242, 0.4491, 0.1288], ["Mo", 0.9578, 0.2832, 0.0606], ["S", 0.6248, 0.9519, 0.9933], ["S", 0.6244, 0.9502, 0.1298], ["O", 0.4939, 0.8886, 0.7855], ["O", 0.0997, 0.8264, 0.2479], ["Al", 0.9838, 0.0577, 0.8006], ["Al", 0.3934, 0.9576, 0.7624], ["O", 0.4198, 0.9475, 0.6778], ["O", 0.5382, 0.7599, 0.6391], ["O", 0.8246, 0.1651, 0.4077], ["O", 0.0362, 0.9544, 0.5474], ["O", 0.3323, 0.0003, 0.5588], ["Al", 0.0068, 0.2476, 0.4266], ["O", 0.2218, 0.4463, 0.8181], ["O", 0.5721, 0.6506, 0.5307], ["O", 0.3027, 0.1866, 0.2544], ["Hf", 0.6074, 0.8106, 0.806], ["Al", 0.9825, 0.4168, 0.3251], ["O", 0.7827, 0.9971, 0.7919], ["O", 0.7906, 0.8355, 0.4654], ["Al", 0.4662, 0.9889, 0.5174], ["O", 0.7073, 0.1714, 0.7097], ["O", 0.0607, 0.731, 0.5648], ["O", 0.5912, 0.6315, 0.3784], ["O", 0.2015, 0.8414, 0.7623], ["O", 0.7827, 0.4397, 0.6031], ["O", 0.8817, 0.9701, 0.3547], ["O", 0.5028, 0.2075, 0.6362], ["Al", 0.4703, 0.8671, 0.4098], ["O", 0.9474, 0.6976, 0.6787], ["O", 0.0737, 0.5228, 0.2657], ["O", 0.3321, 0.9032, 0.4547], ["Al", 0.0564, 0.1168, 0.6703], ["O", 0.4609, 0.8514, 0.5607], ["Al", 0.4005, 0.3107, 0.3069], ["Al", 0.5982, 0.2396, 0.7056], ["O", 0.4077, 0.2171, 0.3694], ["O", 0.0328, 0.86, 0.4292], ["O", 0.9525, 0.9364, 0.6595], ["O", 0.7679, 0.9531, 0.5653], ["Hf", 0.2103, 0.7199, 0.2801], ["Hf", 0.9847, 0.5251, 0.5443], ["O", 0.4449, 0.9782, 0.359], ["O", 0.1674, 0.0786, 0.7948], ["Al", 0.9422, 0.0505, 0.5489], ["O", 0.6759, 0.4249, 0.7143], ["Al", 0.5211, 0.038, 0.2871], ["O", 0.6413, 0.715, 0.2638], ["Al", 0.3187, 0.1999, 0.7555], ["Al", 0.3353, 0.037, 0.3944], ["Al", 0.8677, 0.7189, 0.8328], ["O", 0.1373, 0.4846, 0.5052], ["O", 0.3324, 0.3968, 0.3505], ["O", 0.001, 0.2056, 0.502], ["Al", 0.4104, 0.8115, 0.6362], ["O", 0.8325, 0.3699, 0.4937], ["Al", 0.5679, 0.8056, 0.2918], ["O", 0.0287, 0.4919, 0.8633], ["Al", 0.7821, 0.058, 0.3403], ["Al", 0.8852, 0.8071, 0.7117], ["Al", 0.0466, 0.997, 0.3812], ["Al", 0.7635, 0.559, 0.6526], ["O", 0.291, 0.3822, 0.5707], ["O", 0.5666, 0.3866, 0.5279], ["O", 0.0498, 0.4311, 0.6071], ["Al", 0.1634, 0.9214, 0.824], ["Al", 0.6437, 0.4762, 0.7886], ["O", 0.3809, 0.4202, 0.4588], ["Al", 0.551, 0.6358, 0.6799], ["Al", 0.3388, 0.4798, 0.7656], ["O", 0.6812, 0.6464, 0.8238], ["O", 0.1362, 0.6848, 0.3619], ["O", 0.3435, 0.9906, 0.8427], ["Al", 0.4547, 0.4647, 0.5313], ["Al", 0.6196, 0.2948, 0.5791], ["O", 0.7922, 0.5884, 0.466], ["O", 0.1697, 0.9083, 0.6523], ["Hf", 0.1598, 0.8942, 0.5008], ["Al", 0.2343, 0.0091, 0.2662], ["O", 0.5888, 0.4292, 0.3086], ["Al", 0.054, 0.3398, 0.8418], ["O", 0.6108, 0.166, 0.5311], ["O", 0.3595, 0.6673, 0.4187], ["O", 0.0132, 0.1719, 0.8583], ["O", 0.9071, 0.2317, 0.3026], ["O", 0.5681, 0.7845, 0.8894], ["Al", 0.1113, 0.3413, 0.5556], ["O", 0.2467, 0.1971, 0.6809], ["Al", 0.4161, 0.5419, 0.398], ["O", 0.8077, 0.6212, 0.2437], ["Al", 0.1385, 0.5093, 0.6729], ["Hf", 0.9503, 0.6597, 0.3968], ["O", 0.111, 0.1761, 0.4021], ["Al", 0.9535, 0.49, 0.7911], ["O", 0.4264, 0.3819, 0.7671], ["Al", 0.2984, 0.2572, 0.4169], ["O", 0.0578, 0.5576, 0.7276], ["O", 0.6299, 0.2135, 0.2913], ["Al", 0.1717, 0.5806, 0.4343], ["O", 0.6543, 0.99, 0.2774], ["O", 0.7176, 0.6753, 0.6984], ["Al", 0.6778, 0.6133, 0.3095], ["Al", 0.7428, 0.8065, 0.393], ["O", 0.848, 0.5639, 0.8009], ["O", 0.5867, 0.9907, 0.4624], ["Al", 0.7093, 0.1787, 0.4617], ["O", 0.3557, 0.9513, 0.2525], ["Al", 0.757, 0.7025, 0.5142], ["O", 0.5048, 0.4839, 0.6388], ["O", 0.0684, 0.6492, 0.4666], ["O", 0.3882, 0.7268, 0.2898], ["O", 0.833, 0.7172, 0.352], ["O", 0.0725, 0.4179, 0.3925], ["Al", 0.3263, 0.3651, 0.6454], ["Al", 0.664, 0.3345, 0.3434], ["Al", 0.6025, 0.8144, 0.5646], ["O", 0.8116, 0.6955, 0.587], ["O", 0.1836, 0.9871, 0.3423], ["O", 0.988, 0.1529, 0.7321], ["Al", 0.3454, 0.0321, 0.6352], ["O", 0.2533, 0.4455, 0.6918], ["O", 0.9099, 0.3123, 0.7928], ["O", 0.027, 0.8084, 0.8692], ["O", 0.0423, 0.1846, 0.6043], ["Al", 0.8253, 0.1547, 0.752], ["Al", 0.1313, 0.749, 0.6956], ["O", 0.4347, 0.1363, 0.7447], ["O", 0.2668, 0.0957, 0.4554], ["O", 0.9217, 0.8672, 0.7823], ["O", 0.4808, 0.6453, 0.7481], ["Al", 0.9985, 0.8292, 0.6088], ["O", 0.5944, 0.331, 0.8349], ["O", 0.6408, 0.2789, 0.419], ["O", 0.2366, 0.6885, 0.6533], ["O", 0.853, 0.4619, 0.3501], ["Al", 0.6945, 0.4073, 0.4737], ["O", 0.6228, 0.8733, 0.3698], ["H", 0.801, 0.536, 0.2282], ["H", 0.9025, 0.2231, 0.2605], ["H", 0.7723, 0.6588, 0.2136], ["H", 0.9981, 0.7783, 0.2491], ["H", 0.6632, 0.3394, 0.8629], ["H", 0.1028, 0.5749, 0.8814], ["H", 0.5777, 0.7071, 0.9035], ["H", 0.4055, 0.0794, 0.861]]}, "definitions": "The barrier for holes is the channel's valence edge less the insulator's, and that for electrons is the insulator's conduction edge less the channel's. By our own rule, the glass's valence edge passes over one filled level for every 20 anions, which in oxides usually puts it 0.2 to 0.7 eV under the highest, and with nitrogen can put it further. Its conduction edge passes over up to as many empty levels that are spread over fewer than ten atoms.", "run_times": ["r²SCAN and HSE06 on the channel in our DFT code, 2 runs (3 to 12 atoms): 8 to 30 s each on 16 vCPUs (AMD EPYC, Intel Xeon).", "melt, quench and vibrations of the glass with PET-MAD, 6 runs (120 atoms): 1,011 to 3,952 s each on 4 vCPUs (AMD EPYC, Intel Xeon).", "r²SCAN relaxation of the glass in our DFT code, 6 runs (120 atoms): 106 to 282 s each on 16 vCPUs (AMD EPYC, Intel Xeon).", "levels of the glass in our DFT code, once with HSE06 and twice with dielectric-dependent PBE0, 6 runs (120 atoms): 231 to 403 s each on 16 vCPUs (AMD EPYC, Intel Xeon).", "melt and quench of the film with PET-MAD, 16 runs (142 atoms): 1,057 to 2,315 s each on 4 vCPUs (AMD EPYC, Intel Xeon).", "relaxation of the sheet on the film with PET-MAD and D3, 16 runs (178 atoms): 327 to 498 s each on 4 vCPUs (Intel Xeon).", "r²SCAN+rVV10 relaxation of the stack in our DFT code, 16 runs (178 atoms): 44 to 148 s each on 16 vCPUs (AMD EPYC, Intel Xeon)."]}